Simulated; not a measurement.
{"formula": "LiAg2UCl8", "space_group": "P2/m", "property": "refractive index and optical absorption", "method": {"name": "r²SCAN+rVV10 by independent particles, moved to HSE06's gap, without excitons, local fields, phonons or spin–orbit coupling", "program": "dft", "known_error": "We have no test on magnets, and in our tests on 54 other crystals with direct gaps over 1.2 eV, it missed the refractive index measured below the gap by 3% on average."}, "notes": ["Spin–orbit coupling, which is left out, splits a partly filled f shell, and may change the gap and this spectrum markedly.", "The onsets share the error of HSE06's gap. We have no test on such magnets, and in our tests on four magnetic dioxides of actinides HSE06 missed the measured gap by 0.3 eV on average.", "The remaining notes are on the crystal's structure and ground state.", "A partly filled 5f shell has several states in r²SCAN, and a calculation can end in one that is up to 0.1 eV per atom above the lowest, with another gap and another ranking of the magnetic orders. In our tests against measurement, r²SCAN bound uranium's fluorides and chlorides too strongly, by 0.06 to 0.24 eV per atom, and most at its highest valences.", "The ground state's moments on uranium are the spins alone, without the orbital moments that spin–orbit coupling brings. The real moments on uranium, and their order, may be quite different, or they may vanish.", "r²SCAN puts the filled 5f levels of uranium too high and the empty ones too low, so the real gap may be much wider than r²SCAN's, as it was by 1.5 to 2 eV in our tests of three dioxides.", "With spin–orbit coupling a gap in r²SCAN+rVV10 is usually too narrow, so it needn't be nearer the real one than the gap without.", "r²SCAN+rVV10 can choose the wrong magnetic order, or give one to a crystal that really has none."], "caution": "Some of these results are doubtful; see the notes after them.", "structure": {"cell": {"a": 6.005, "b": 7.797, "c": 6.34, "beta": 93.94}, "sites": [["Li", "1a", 0, 0, 0], ["Ag", "2l", 0.5, 0.2225, 0.5], ["U", "1b", 0, 0.5, 0], ["Cl", "2m", 0.2418, 0, 0.3102], ["Cl", "2n", 0.2599, 0.5, 0.3361], ["Cl", "4o", 0.2338, 0.2671, 0.8451]], "relaxed_in": "r²SCAN+rVV10", "starting_structure": "a calculated one from the Alexandria database"}, "values": {"refractive_index_at_long_wavelengths": 2.13, "electronic_permittivity": 4.53, "refractive_index_at_589_nm": 2.43, "refractive_index_at_589_nm_by_polarisation": {"at 46° from a": 2.42, "at 42° from c": 2.47, "along b": 2.5}, "birefringence_at_long_wavelengths": 0.076, "birefringence_at_589_nm": 0.08, "abbe_number": null, "onset_of_direct_absorption_at_1_per_μm_eV": 1.81, "onset_above_band_gap_eV": 0.0, "onset_of_direct_absorption_at_10_per_μm_eV": 2.0, "direct_absorption_at_589_nm_per_μm": 9.8, "efficiency_of_an_ideal_solar_cell_0.5_μm_thick_by_direct_absorption_percent": 26.9}, "ground_state": {"method": "r²SCAN+rVV10", "program": "dft", "energy_above_hull_meV_per_atom": 57, "magnetic_order": "antiferromagnetic"}, "notes_on_the_results": {"notes": ["Every transition is moved up by 0.92 eV, which makes the least direct gap 1.81 eV, as in HSE06. That is also its band gap.", "The transition across r²SCAN+rVV10's least direct gap is weak: its Kane energy 2|p|²/m is 0.06 eV, as a mean over polarisations. That is summed over the 2 transitions within about 0.03 eV of the lowest. No transition at that point up to 3.0 eV higher has a mean Kane energy of 1 eV.", "Some polarisation reaches 1 per μm at 1.81 eV, and at 2.10 eV all of them do, a spread of 0.29 eV. The first polarisation lies at 43° from c and the last at 39° from a, 89° apart.", "Up to 9 eV, the mean ε₂, smoothed by 0.1 eV, has 5 peaks, of which the lowest in energy and the most prominent are 3.0 at 2.8 eV, 1.8 at 4.5 eV, 2.4 at 6.5 eV and 4.0 at 8.7 eV.", "Light of 589 nm lies above the direct gap, so the index there is the real part of a complex one, which we haven't tested and which can change fast with the wavelength. The mean index doesn't rise from 656 nm to 486, where it is 2.63 and 2.28, so it has no Abbe number.", "Sunlight (AM1.5G) offers 19.4 mA/cm² above the band gap of 1.81 eV, of which a film 500 nm thick on a mirror, with no reflection at its front, absorbs 19.3. With only the radiative loss of a perfect absorber with that gap, a film's efficiency would be 26.9%. That is as uncertain as the absorption near the edge.", "The shift exceeds the gap that it corrects, so the strength of the absorption near the edge is uncertain. Where that absorption is strong, the index is uncertain too, even at long wavelengths. In a magnet one shift for all transitions is crude, and those within an ion's own shell, which colour many such crystals, are missing. With uranium, spin–orbit coupling could lower the edge by anything from almost nothing to about 1.2 eV, and no value from this spectrum is corrected for that. If p, d or f levels of uranium form a band edge, spin–orbit coupling mixes them, which can brighten a weak or forbidden transition, though not one that parity forbids, and can shrink the spread between polarisations. r²SCAN+rVV10 misplaces the f levels of uranium, so the transitions from or to them are unreliable.", "The remaining notes are on the crystal's structure and ground state.", "The crystal's relaxation began in space group P-1 with 12 atoms in the primitive cell, and ended within 0.03 Å of the higher symmetry of space group P2/m.", "The crystal's strongest bonds, judged by their lengths, formed layers before its relaxation, and now form a three-dimensional network."]}, "run_times": {"this_property": ["HSE06 single point with band energies, 2 runs (24 atoms, 12 k-points, bands at 5 k-points, spin-polarised): 7.3 to 14 min each on 32 vCPUs (Intel Xeon).", "PBEsol+U single point, 2 runs (24 atoms, 6 k-points, spin-polarised): 69 to 70 s each on 4 vCPUs (Intel Xeon).", "PBEsol+U search for the lowest filling of the orbitals (24 atoms, 6 k-points, spin-polarised, light settings): 2.7 min on 4 vCPUs (Intel Xeon).", "r²SCAN+rVV10 single point with independent-particle optics, 2 runs (24 atoms, 72 k-points, spin-polarised): 3.1 min (1 k-point for the optics, 60 empty bands) and 71 min (132 empty bands, k·p interpolation between the k-points) on 16 vCPUs (Intel Xeon).", "Together these used 32 vCPU-hours."]}}